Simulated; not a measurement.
{"formula": "Ca2Rh5Sn4", "space_group": "Fmmm", "property": "Bader charges", "method": {"name": "r²SCAN, with Bader's analysis of the density", "program": "our DFT code", "known_error": "In our tests on over 100 crystals, our DFT code's and VASP's mean charges of an element differed by 0.01 e in the median, and by about 0.3 e at most, in perchlorates, where our DFT code's match a calculation with all the electrons."}, "notes": ["Sites are numbered by element in the order of the structure's list, and are given only where an element's atoms differ by 0.05 e or more.", "A Bader charge is not an oxidation state: in a salt it's usually smaller, and in an alloy it also counts how the atoms share the space.", "Our own script averages the atoms' charges, and gives any maximum of the density on a bond between two like atoms of a non-metal or metalloid to those atoms.", "Electrons between the atoms, as in an electride, count as an atom's unless the density has a maximum there.", "The values leave out spin–orbit coupling."], "structure": {"cell": {"a": 5.9, "b": 10.052, "c": 15.728}, "sites": [["Ca", "8i", 0, 0, 0.3858], ["Rh", "4a", 0, 0, 0], ["Rh", "8e", 0.25, 0.25, 0], ["Rh", "8f", 0.25, 0.25, 0.25], ["Sn", "16m", 0, 0.1615, 0.1289]], "relaxed_in": "r²SCAN", "starting_structure": "a calculated one from the Alexandria database"}, "values": {"mean_charges_e": {"Ca": 1.45, "Rh": -0.84, "Sn": 0.32}, "charges_of_unlike_sites_e": {"Rh1": -0.83, "Rh2": -0.81, "Rh3": -0.87}, "mean_basin_volumes_Å3": {"Ca": 15.2, "Rh": 23.3, "Sn": 21.6}}, "ground_state": {"method": "r²SCAN", "program": "our DFT code", "energy_above_hull_meV_per_atom": 54, "magnetic_order": "none"}, "run_times": {"this_property": ["Our DFT code, r²SCAN single point with Bader charges (11 atoms, 448 k-points): 15 s on 16 vCPUs (AMD EPYC)."]}}